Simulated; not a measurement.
{"series": "Single H atoms in oxygen vacancies in amorphous In–Ga–Zn oxides with In:Zn = 3:1", "what_changes": "Ga's share of the cations, and the rate of cooling where the members' names differ in it", "about": "These values are gathered from the members' own records, and the series may have further members that aren't given here. A pair of members is compared in the methods that have both. The methods disagree on it if two put it in opposite orders, each by more than any stated margin, and it's otherwise too close to tell if one is within that margin. Signs are counted likewise. A percentage is null where the mean size is within the margin. Agreement between methods doesn't show that they're right.", "quantities": [{"quantity": "the share of sites that aren't at charge +1 with the Fermi level at the conduction edge, before any hop, in %", "methods_and_checks": ["Plane-wave PAW DFT, in periodic amorphous cells of about 72 metal atoms that a learned potential quenched and r²SCAN relaxed. r²SCAN found the structures, and the hybrids are single points there. DD-PBE0 has 1/ε∞ of exact exchange, and HISS is a double range-separated hybrid. \"HSE06, relaxed\" is no single point, but has each structure converged again in HSE06. At each charge DFT relaxed starting structures about the site, and for a full shell that stayed there a learned potential proposed more. The lowest form at the site was taken, which needn't be the lowest in the cell. Where hops were searched, it then settled, step by step, into any lower minimum that it reaches with its electrons kept, either over less than 0.2 eV or, if that minimum is no hop away, by a way no higher than its lowest hop. Values are for the settled form unless they say otherwise. Only forms with the H on metal were searched, and a hydroxyl beside trapped electrons may lie lower. Further electrons count as the defect's if a metal within 4.2 Å of the H has a good share of them, so their trap may be a new bond beside it. Some starts at −1 moved metals or an O by 1 to 3 Å to make room for one, and how fast such a form arises is unknown. The learned potential followed up only the first round of those starts, and only where that gave a new or lower form. A formation energy has the Fermi level at the conduction edge, counts O from ½O₂ and H from ½H₂ at rest, and has Kumagai and Oba's correction for a charge's images. A level (q/q′) is the Fermi level at which those charges tie. Levels are counted from the same method's conduction edge in the perfect cell, with its atoms at rest, so a negative one is in the gap and a positive one in the band. A site that traps nothing in r²SCAN counts as a donor in the hybrids too, in which no search was made. From each method's conduction edge, 29 levels lay on average 0.57 eV higher in r²SCAN than in the RPA with G₀W₀'s edge, and 0.40 higher in HSE06 (19 and 14% of G₀W₀'s gap). DD-PBE0's and HISS's differed from the RPA's by 2 and 5% of it (root mean squares), though their gaps are 17% wider. In a larger sample r²SCAN's offset from the RPA was about 60% greater in Ga₂O₃ than in In-rich films, and HSE06's 35% (from seven and eight levels), so both probably understate a fall in levels with Ga. Shallow forms may ionise in a larger cell, and are commonest in films with little Ga. We found no measured thermodynamic level or formation energy of this defect in an amorphous film, so those and their trends with composition are unchecked. In crystalline ZnO, r²SCAN makes H on an O site a shallow donor, as is observed. Five of hydrogen's harmonic wavenumbers in crystalline ZnO and In₂O₃ were 5.3% from measured ones in r²SCAN (root mean square, with the stretches' anharmonicity taken out), which just misses our bar of 5%. This defect's two were 8% low and 5% high. HSE06's gap of amorphous InGaZnO₄ is 21% under measured ones, and DD-PBE0's and HISS's are 8 to 9% over."], "members": [{"member": "In:Ga:Zn = 3:1:1, cooled at 10 K/ps", "note": "Of 24 sites.", "r²SCAN": 0.0, "HSE06": 0.0, "DD-PBE0": 0.0, "HISS": 0.0}, {"member": "In:Ga:Zn = 3:2:1, cooled at 10 K/ps", "note": "Of 24 sites.", "r²SCAN": 0.0, "HSE06": 0.0, "DD-PBE0": 4.0, "HISS": 4.0}], "agreement": {"margin": 14.0, "all methods": {"on_each_member's_sign": {"agree": 0, "disagree": 0, "too_close_to_tell": 2}, "on_each_pair's_order": {"agree": 0, "disagree": 0, "too_close_to_tell": 1}}, "HSE06 against r²SCAN": {"on_each_member's_sign": {"agree": 0, "disagree": 0, "too_close_to_tell": 2}, "on_each_pair's_order": {"agree": 0, "disagree": 0, "too_close_to_tell": 1}, "mean_difference": 0.0, "mean_absolute_difference_as_percent_of_the_mean_size": null, "mean_absolute_difference_in_changes_between_members_as_percent_of_their_mean_size": null}, "DD-PBE0 against r²SCAN": {"on_each_member's_sign": {"agree": 0, "disagree": 0, "too_close_to_tell": 2}, "on_each_pair's_order": {"agree": 0, "disagree": 0, "too_close_to_tell": 1}, "mean_difference": 2.0, "mean_absolute_difference_as_percent_of_the_mean_size": null, "mean_absolute_difference_in_changes_between_members_as_percent_of_their_mean_size": null}, "HISS against r²SCAN": {"on_each_member's_sign": {"agree": 0, "disagree": 0, "too_close_to_tell": 2}, "on_each_pair's_order": {"agree": 0, "disagree": 0, "too_close_to_tell": 1}, "mean_difference": 2.0, "mean_absolute_difference_as_percent_of_the_mean_size": null, "mean_absolute_difference_in_changes_between_members_as_percent_of_their_mean_size": null}}}, {"quantity": "the mean over sites of the level (+1/−1) from the conduction edge, in eV", "methods_and_checks": ["Plane-wave PAW DFT, in periodic amorphous cells of about 72 metal atoms that a learned potential quenched and r²SCAN relaxed. r²SCAN found the structures, and the hybrids are single points there. DD-PBE0 has 1/ε∞ of exact exchange, and HISS is a double range-separated hybrid. \"HSE06, relaxed\" is no single point, but has each structure converged again in HSE06. At each charge DFT relaxed starting structures about the site, and for a full shell that stayed there a learned potential proposed more. The lowest form at the site was taken, which needn't be the lowest in the cell. Where hops were searched, it then settled, step by step, into any lower minimum that it reaches with its electrons kept, either over less than 0.2 eV or, if that minimum is no hop away, by a way no higher than its lowest hop. Values are for the settled form unless they say otherwise. Only forms with the H on metal were searched, and a hydroxyl beside trapped electrons may lie lower. Further electrons count as the defect's if a metal within 4.2 Å of the H has a good share of them, so their trap may be a new bond beside it. Some starts at −1 moved metals or an O by 1 to 3 Å to make room for one, and how fast such a form arises is unknown. The learned potential followed up only the first round of those starts, and only where that gave a new or lower form. A formation energy has the Fermi level at the conduction edge, counts O from ½O₂ and H from ½H₂ at rest, and has Kumagai and Oba's correction for a charge's images. A level (q/q′) is the Fermi level at which those charges tie. Levels are counted from the same method's conduction edge in the perfect cell, with its atoms at rest, so a negative one is in the gap and a positive one in the band. A site that has no such form, as one that traps nothing, has no value. Two sites of a cell that give the same values, as where they lead to one form, count once. The methods share their sites, so they can agree on a difference that is only the sites' scatter, and the margin is only about one standard error of a difference. From each method's conduction edge, 29 levels lay on average 0.57 eV higher in r²SCAN than in the RPA with G₀W₀'s edge, and 0.40 higher in HSE06 (19 and 14% of G₀W₀'s gap). DD-PBE0's and HISS's differed from the RPA's by 2 and 5% of it (root mean squares), though their gaps are 17% wider. In a larger sample r²SCAN's offset from the RPA was about 60% greater in Ga₂O₃ than in In-rich films, and HSE06's 35% (from seven and eight levels), so both probably understate a fall in levels with Ga. Shallow forms may ionise in a larger cell, and are commonest in films with little Ga. We found no measured thermodynamic level or formation energy of this defect in an amorphous film, so those and their trends with composition are unchecked. In crystalline ZnO, r²SCAN makes H on an O site a shallow donor, as is observed. Five of hydrogen's harmonic wavenumbers in crystalline ZnO and In₂O₃ were 5.3% from measured ones in r²SCAN (root mean square, with the stretches' anharmonicity taken out), which just misses our bar of 5%. This defect's two were 8% low and 5% high. HSE06's gap of amorphous InGaZnO₄ is 21% under measured ones, and DD-PBE0's and HISS's are 8 to 9% over."], "members": [{"member": "In:Ga:Zn = 3:1:1, cooled at 10 K/ps", "note": "Over 24 of 24 sites, with a standard error of about 0.06. At 1 of the film's sites the form at charge −1 lies over 1 eV above another trap that its search found, and such sites raise the mean. At 19 of those 24 sites it rests on a form that is shallow in r²SCAN, with a filled level over the conduction edge or within 0.3 eV of it, and half or more of such forms ionised in a larger cell.", "r²SCAN": 1.09, "HSE06": 0.93, "DD-PBE0": 0.59, "HISS": 0.64, "HSE06, relaxed": 0.88}, {"member": "In:Ga:Zn = 3:2:1, cooled at 10 K/ps", "note": "Over 24 of 24 sites, with a standard error of about 0.04. At 2 of the film's sites the form at charge −1 lies over 1 eV above another trap that its search found, and such sites raise the mean. At 12 of those 24 sites it rests on a form that is shallow in r²SCAN, with a filled level over the conduction edge or within 0.3 eV of it, and half or more of such forms ionised in a larger cell.", "r²SCAN": 0.91, "HSE06": 0.71, "DD-PBE0": 0.35, "HISS": 0.41, "HSE06, relaxed": 0.67}], "agreement": {"margin": 0.08, "all methods": {"on_each_member's_sign": {"agree": 2, "disagree": 0}, "on_each_pair's_order": {"agree": 1, "disagree": 0}}, "HSE06 against r²SCAN": {"on_each_member's_sign": {"agree": 2, "disagree": 0}, "on_each_pair's_order": {"agree": 1, "disagree": 0}, "mean_difference": -0.18, "mean_absolute_difference_as_percent_of_the_mean_size": 18.0, "mean_absolute_difference_in_changes_between_members_as_percent_of_their_mean_size": 22.2}, "DD-PBE0 against r²SCAN": {"on_each_member's_sign": {"agree": 2, "disagree": 0}, "on_each_pair's_order": {"agree": 1, "disagree": 0}, "mean_difference": -0.53, "mean_absolute_difference_as_percent_of_the_mean_size": 53.0, "mean_absolute_difference_in_changes_between_members_as_percent_of_their_mean_size": 33.3}, "HISS against r²SCAN": {"on_each_member's_sign": {"agree": 2, "disagree": 0}, "on_each_pair's_order": {"agree": 1, "disagree": 0}, "mean_difference": -0.475, "mean_absolute_difference_as_percent_of_the_mean_size": 47.5, "mean_absolute_difference_in_changes_between_members_as_percent_of_their_mean_size": 27.8}, "HSE06, relaxed against r²SCAN": {"on_each_member's_sign": {"agree": 2, "disagree": 0}, "on_each_pair's_order": {"agree": 1, "disagree": 0}, "mean_difference": -0.225, "mean_absolute_difference_as_percent_of_the_mean_size": 22.5, "mean_absolute_difference_in_changes_between_members_as_percent_of_their_mean_size": 16.7}}}, {"quantity": "the mean over sites of the level (+1/−1) from the conduction edge once each charge has made the most downhill of its lowest few hops, if any, in eV", "methods_and_checks": ["Plane-wave PAW DFT, in periodic amorphous cells of about 72 metal atoms that a learned potential quenched and r²SCAN relaxed. r²SCAN found the structures, and the hybrids are single points there. DD-PBE0 has 1/ε∞ of exact exchange, and HISS is a double range-separated hybrid. \"HSE06, relaxed\" is no single point, but has each structure converged again in HSE06. At each charge DFT relaxed starting structures about the site, and for a full shell that stayed there a learned potential proposed more. The lowest form at the site was taken, which needn't be the lowest in the cell. Where hops were searched, it then settled, step by step, into any lower minimum that it reaches with its electrons kept, either over less than 0.2 eV or, if that minimum is no hop away, by a way no higher than its lowest hop. Values are for the settled form unless they say otherwise. Only forms with the H on metal were searched, and a hydroxyl beside trapped electrons may lie lower. Further electrons count as the defect's if a metal within 4.2 Å of the H has a good share of them, so their trap may be a new bond beside it. Some starts at −1 moved metals or an O by 1 to 3 Å to make room for one, and how fast such a form arises is unknown. The learned potential followed up only the first round of those starts, and only where that gave a new or lower form. A formation energy has the Fermi level at the conduction edge, counts O from ½O₂ and H from ½H₂ at rest, and has Kumagai and Oba's correction for a charge's images. A level (q/q′) is the Fermi level at which those charges tie. Levels are counted from the same method's conduction edge in the perfect cell, with its atoms at rest, so a negative one is in the gap and a positive one in the band. A site that has no such form, as one that traps nothing, has no value. Two sites of a cell that give the same values, as where they lead to one form, count once. The methods share their sites, so they can agree on a difference that is only the sites' scatter, and the margin is only about one standard error of a difference. From each method's conduction edge, 29 levels lay on average 0.57 eV higher in r²SCAN than in the RPA with G₀W₀'s edge, and 0.40 higher in HSE06 (19 and 14% of G₀W₀'s gap). DD-PBE0's and HISS's differed from the RPA's by 2 and 5% of it (root mean squares), though their gaps are 17% wider. In a larger sample r²SCAN's offset from the RPA was about 60% greater in Ga₂O₃ than in In-rich films, and HSE06's 35% (from seven and eight levels), so both probably understate a fall in levels with Ga. Shallow forms may ionise in a larger cell, and are commonest in films with little Ga. We found no measured thermodynamic level or formation energy of this defect in an amorphous film, so those and their trends with composition are unchecked. In crystalline ZnO, r²SCAN makes H on an O site a shallow donor, as is observed. Five of hydrogen's harmonic wavenumbers in crystalline ZnO and In₂O₃ were 5.3% from measured ones in r²SCAN (root mean square, with the stretches' anharmonicity taken out), which just misses our bar of 5%. This defect's two were 8% low and 5% high. HSE06's gap of amorphous InGaZnO₄ is 21% under measured ones, and DD-PBE0's and HISS's are 8 to 9% over."], "members": [{"member": "In:Ga:Zn = 3:1:1, cooled at 10 K/ps", "note": "Over 24 of 24 sites, with a standard error of about 0.05. At 1 of the film's sites the form at charge −1 lies over 1 eV above another trap that its search found, and such sites raise the mean. At 19 of those 24 sites it rests on a form that is shallow in r²SCAN, with a filled level over the conduction edge or within 0.3 eV of it, and half or more of such forms ionised in a larger cell.", "r²SCAN": 1.18, "HSE06": 1.03, "DD-PBE0": 0.69, "HISS": 0.71, "HSE06, relaxed": 0.98}, {"member": "In:Ga:Zn = 3:2:1, cooled at 10 K/ps", "note": "Over 24 of 24 sites, with a standard error of about 0.04. At 2 of the film's sites the form at charge −1 lies over 1 eV above another trap that its search found, and such sites raise the mean. At 12 of those 24 sites it rests on a form that is shallow in r²SCAN, with a filled level over the conduction edge or within 0.3 eV of it, and half or more of such forms ionised in a larger cell.", "r²SCAN": 0.97, "HSE06": 0.79, "DD-PBE0": 0.43, "HISS": 0.46, "HSE06, relaxed": 0.75}], "agreement": {"margin": 0.08, "all methods": {"on_each_member's_sign": {"agree": 2, "disagree": 0}, "on_each_pair's_order": {"agree": 1, "disagree": 0}}, "HSE06 against r²SCAN": {"on_each_member's_sign": {"agree": 2, "disagree": 0}, "on_each_pair's_order": {"agree": 1, "disagree": 0}, "mean_difference": -0.165, "mean_absolute_difference_as_percent_of_the_mean_size": 15.3, "mean_absolute_difference_in_changes_between_members_as_percent_of_their_mean_size": 14.3}, "DD-PBE0 against r²SCAN": {"on_each_member's_sign": {"agree": 2, "disagree": 0}, "on_each_pair's_order": {"agree": 1, "disagree": 0}, "mean_difference": -0.515, "mean_absolute_difference_as_percent_of_the_mean_size": 47.9, "mean_absolute_difference_in_changes_between_members_as_percent_of_their_mean_size": 23.8}, "HISS against r²SCAN": {"on_each_member's_sign": {"agree": 2, "disagree": 0}, "on_each_pair's_order": {"agree": 1, "disagree": 0}, "mean_difference": -0.49, "mean_absolute_difference_as_percent_of_the_mean_size": 45.6, "mean_absolute_difference_in_changes_between_members_as_percent_of_their_mean_size": 19.0}, "HSE06, relaxed against r²SCAN": {"on_each_member's_sign": {"agree": 2, "disagree": 0}, "on_each_pair's_order": {"agree": 1, "disagree": 0}, "mean_difference": -0.21, "mean_absolute_difference_as_percent_of_the_mean_size": 19.5, "mean_absolute_difference_in_changes_between_members_as_percent_of_their_mean_size": 9.5}}}, {"quantity": "the mean over sites of the formation energy at charge +1, in eV", "methods_and_checks": ["Plane-wave PAW DFT, in periodic amorphous cells of about 72 metal atoms that a learned potential quenched and r²SCAN relaxed. r²SCAN found the structures, and the hybrids are single points there. DD-PBE0 has 1/ε∞ of exact exchange, and HISS is a double range-separated hybrid. \"HSE06, relaxed\" is no single point, but has each structure converged again in HSE06. At each charge DFT relaxed starting structures about the site, and for a full shell that stayed there a learned potential proposed more. The lowest form at the site was taken, which needn't be the lowest in the cell. Where hops were searched, it then settled, step by step, into any lower minimum that it reaches with its electrons kept, either over less than 0.2 eV or, if that minimum is no hop away, by a way no higher than its lowest hop. Values are for the settled form unless they say otherwise. Only forms with the H on metal were searched, and a hydroxyl beside trapped electrons may lie lower. Further electrons count as the defect's if a metal within 4.2 Å of the H has a good share of them, so their trap may be a new bond beside it. Some starts at −1 moved metals or an O by 1 to 3 Å to make room for one, and how fast such a form arises is unknown. The learned potential followed up only the first round of those starts, and only where that gave a new or lower form. A formation energy has the Fermi level at the conduction edge, counts O from ½O₂ and H from ½H₂ at rest, and has Kumagai and Oba's correction for a charge's images. A level (q/q′) is the Fermi level at which those charges tie. Levels are counted from the same method's conduction edge in the perfect cell, with its atoms at rest, so a negative one is in the gap and a positive one in the band. A site that has no such form, as one that traps nothing, has no value. Two sites of a cell that give the same values, as where they lead to one form, count once. The methods share their sites, so they can agree on a difference that is only the sites' scatter, and the margin is only about one standard error of a difference. From each method's conduction edge, 29 levels lay on average 0.57 eV higher in r²SCAN than in the RPA with G₀W₀'s edge, and 0.40 higher in HSE06 (19 and 14% of G₀W₀'s gap). DD-PBE0's and HISS's differed from the RPA's by 2 and 5% of it (root mean squares), though their gaps are 17% wider. In a larger sample r²SCAN's offset from the RPA was about 60% greater in Ga₂O₃ than in In-rich films, and HSE06's 35% (from seven and eight levels), so both probably understate a fall in levels with Ga. Shallow forms may ionise in a larger cell, and are commonest in films with little Ga. We found no measured thermodynamic level or formation energy of this defect in an amorphous film, so those and their trends with composition are unchecked. In crystalline ZnO, r²SCAN makes H on an O site a shallow donor, as is observed. Five of hydrogen's harmonic wavenumbers in crystalline ZnO and In₂O₃ were 5.3% from measured ones in r²SCAN (root mean square, with the stretches' anharmonicity taken out), which just misses our bar of 5%. This defect's two were 8% low and 5% high. HSE06's gap of amorphous InGaZnO₄ is 21% under measured ones, and DD-PBE0's and HISS's are 8 to 9% over."], "members": [{"member": "In:Ga:Zn = 3:1:1, cooled at 10 K/ps", "note": "Over 24 of 24 sites, with a standard error of about 0.09.", "r²SCAN": 2.71, "HSE06": 2.67, "DD-PBE0": 3.03, "HISS": 3.26, "HSE06, relaxed": 2.71}, {"member": "In:Ga:Zn = 3:2:1, cooled at 10 K/ps", "note": "Over 24 of 24 sites, with a standard error of about 0.05.", "r²SCAN": 2.99, "HSE06": 3.01, "DD-PBE0": 3.4, "HISS": 3.65, "HSE06, relaxed": 3.06}], "agreement": {"margin": 0.13, "all methods": {"on_each_member's_sign": {"agree": 2, "disagree": 0}, "on_each_pair's_order": {"agree": 1, "disagree": 0}}, "HSE06 against r²SCAN": {"on_each_member's_sign": {"agree": 2, "disagree": 0}, "on_each_pair's_order": {"agree": 1, "disagree": 0}, "mean_difference": -0.01, "mean_absolute_difference_as_percent_of_the_mean_size": 1.1, "mean_absolute_difference_in_changes_between_members_as_percent_of_their_mean_size": 21.4}, "DD-PBE0 against r²SCAN": {"on_each_member's_sign": {"agree": 2, "disagree": 0}, "on_each_pair's_order": {"agree": 1, "disagree": 0}, "mean_difference": 0.365, "mean_absolute_difference_as_percent_of_the_mean_size": 12.8, "mean_absolute_difference_in_changes_between_members_as_percent_of_their_mean_size": 32.1}, "HISS against r²SCAN": {"on_each_member's_sign": {"agree": 2, "disagree": 0}, "on_each_pair's_order": {"agree": 1, "disagree": 0}, "mean_difference": 0.605, "mean_absolute_difference_as_percent_of_the_mean_size": 21.2, "mean_absolute_difference_in_changes_between_members_as_percent_of_their_mean_size": 39.3}, "HSE06, relaxed against r²SCAN": {"on_each_member's_sign": {"agree": 2, "disagree": 0}, "on_each_pair's_order": {"agree": 1, "disagree": 0}, "mean_difference": 0.035, "mean_absolute_difference_as_percent_of_the_mean_size": 1.2, "mean_absolute_difference_in_changes_between_members_as_percent_of_their_mean_size": 25.0}}}, {"quantity": "the mean over sites of the formation energy at charge −1, in eV", "methods_and_checks": ["Plane-wave PAW DFT, in periodic amorphous cells of about 72 metal atoms that a learned potential quenched and r²SCAN relaxed. r²SCAN found the structures, and the hybrids are single points there. DD-PBE0 has 1/ε∞ of exact exchange, and HISS is a double range-separated hybrid. \"HSE06, relaxed\" is no single point, but has each structure converged again in HSE06. At each charge DFT relaxed starting structures about the site, and for a full shell that stayed there a learned potential proposed more. The lowest form at the site was taken, which needn't be the lowest in the cell. Where hops were searched, it then settled, step by step, into any lower minimum that it reaches with its electrons kept, either over less than 0.2 eV or, if that minimum is no hop away, by a way no higher than its lowest hop. Values are for the settled form unless they say otherwise. Only forms with the H on metal were searched, and a hydroxyl beside trapped electrons may lie lower. Further electrons count as the defect's if a metal within 4.2 Å of the H has a good share of them, so their trap may be a new bond beside it. Some starts at −1 moved metals or an O by 1 to 3 Å to make room for one, and how fast such a form arises is unknown. The learned potential followed up only the first round of those starts, and only where that gave a new or lower form. A formation energy has the Fermi level at the conduction edge, counts O from ½O₂ and H from ½H₂ at rest, and has Kumagai and Oba's correction for a charge's images. A level (q/q′) is the Fermi level at which those charges tie. Levels are counted from the same method's conduction edge in the perfect cell, with its atoms at rest, so a negative one is in the gap and a positive one in the band. A site that has no such form, as one that traps nothing, has no value. Two sites of a cell that give the same values, as where they lead to one form, count once. The methods share their sites, so they can agree on a difference that is only the sites' scatter, and the margin is only about one standard error of a difference. From each method's conduction edge, 29 levels lay on average 0.57 eV higher in r²SCAN than in the RPA with G₀W₀'s edge, and 0.40 higher in HSE06 (19 and 14% of G₀W₀'s gap). DD-PBE0's and HISS's differed from the RPA's by 2 and 5% of it (root mean squares), though their gaps are 17% wider. In a larger sample r²SCAN's offset from the RPA was about 60% greater in Ga₂O₃ than in In-rich films, and HSE06's 35% (from seven and eight levels), so both probably understate a fall in levels with Ga. Shallow forms may ionise in a larger cell, and are commonest in films with little Ga. We found no measured thermodynamic level or formation energy of this defect in an amorphous film, so those and their trends with composition are unchecked. In crystalline ZnO, r²SCAN makes H on an O site a shallow donor, as is observed. Five of hydrogen's harmonic wavenumbers in crystalline ZnO and In₂O₃ were 5.3% from measured ones in r²SCAN (root mean square, with the stretches' anharmonicity taken out), which just misses our bar of 5%. This defect's two were 8% low and 5% high. HSE06's gap of amorphous InGaZnO₄ is 21% under measured ones, and DD-PBE0's and HISS's are 8 to 9% over."], "members": [{"member": "In:Ga:Zn = 3:1:1, cooled at 10 K/ps", "note": "Over 24 of 24 sites, with a standard error of about 0.11. At 1 of the film's sites the form at charge −1 lies over 1 eV above another trap that its search found, and such sites raise the mean. At 19 of those 24 sites it rests on a form that is shallow in r²SCAN, with a filled level over the conduction edge or within 0.3 eV of it, and half or more of such forms ionised in a larger cell.", "r²SCAN": 4.89, "HSE06": 4.53, "DD-PBE0": 4.21, "HISS": 4.54, "HSE06, relaxed": 4.48}, {"member": "In:Ga:Zn = 3:2:1, cooled at 10 K/ps", "note": "Over 24 of 24 sites, with a standard error of about 0.09. At 2 of the film's sites the form at charge −1 lies over 1 eV above another trap that its search found, and such sites raise the mean. At 12 of those 24 sites it rests on a form that is shallow in r²SCAN, with a filled level over the conduction edge or within 0.3 eV of it, and half or more of such forms ionised in a larger cell.", "r²SCAN": 4.8, "HSE06": 4.44, "DD-PBE0": 4.11, "HISS": 4.47, "HSE06, relaxed": 4.39}], "agreement": {"margin": 0.16, "all methods": {"on_each_member's_sign": {"agree": 2, "disagree": 0}, "on_each_pair's_order": {"agree": 0, "disagree": 0, "too_close_to_tell": 1}}, "HSE06 against r²SCAN": {"on_each_member's_sign": {"agree": 2, "disagree": 0}, "on_each_pair's_order": {"agree": 0, "disagree": 0, "too_close_to_tell": 1}, "mean_difference": -0.36, "mean_absolute_difference_as_percent_of_the_mean_size": 7.4, "mean_absolute_difference_in_changes_between_members_as_percent_of_their_mean_size": null}, "DD-PBE0 against r²SCAN": {"on_each_member's_sign": {"agree": 2, "disagree": 0}, "on_each_pair's_order": {"agree": 0, "disagree": 0, "too_close_to_tell": 1}, "mean_difference": -0.685, "mean_absolute_difference_as_percent_of_the_mean_size": 14.1, "mean_absolute_difference_in_changes_between_members_as_percent_of_their_mean_size": null}, "HISS against r²SCAN": {"on_each_member's_sign": {"agree": 2, "disagree": 0}, "on_each_pair's_order": {"agree": 0, "disagree": 0, "too_close_to_tell": 1}, "mean_difference": -0.34, "mean_absolute_difference_as_percent_of_the_mean_size": 7.0, "mean_absolute_difference_in_changes_between_members_as_percent_of_their_mean_size": null}, "HSE06, relaxed against r²SCAN": {"on_each_member's_sign": {"agree": 2, "disagree": 0}, "on_each_pair's_order": {"agree": 0, "disagree": 0, "too_close_to_tell": 1}, "mean_difference": -0.41, "mean_absolute_difference_as_percent_of_the_mean_size": 8.5, "mean_absolute_difference_in_changes_between_members_as_percent_of_their_mean_size": null}}}, {"quantity": "the mean over sites of the trapped electrons' Kohn–Sham level, where it's the highest filled one, at charge −1, from the conduction edge, in eV", "methods_and_checks": ["Plane-wave PAW DFT, in periodic amorphous cells of about 72 metal atoms that a learned potential quenched and r²SCAN relaxed. r²SCAN found the structures, and the hybrids are single points there. DD-PBE0 has 1/ε∞ of exact exchange, and HISS is a double range-separated hybrid. \"HSE06, relaxed\" is no single point, but has each structure converged again in HSE06. At each charge DFT relaxed starting structures about the site, and for a full shell that stayed there a learned potential proposed more. The lowest form at the site was taken, which needn't be the lowest in the cell. Where hops were searched, it then settled, step by step, into any lower minimum that it reaches with its electrons kept, either over less than 0.2 eV or, if that minimum is no hop away, by a way no higher than its lowest hop. Values are for the settled form unless they say otherwise. Only forms with the H on metal were searched, and a hydroxyl beside trapped electrons may lie lower. Further electrons count as the defect's if a metal within 4.2 Å of the H has a good share of them, so their trap may be a new bond beside it. Some starts at −1 moved metals or an O by 1 to 3 Å to make room for one, and how fast such a form arises is unknown. The learned potential followed up only the first round of those starts, and only where that gave a new or lower form. A formation energy has the Fermi level at the conduction edge, counts O from ½O₂ and H from ½H₂ at rest, and has Kumagai and Oba's correction for a charge's images. A level (q/q′) is the Fermi level at which those charges tie. Levels are counted from the same method's conduction edge in the perfect cell, with its atoms at rest, so a negative one is in the gap and a positive one in the band. A site that has no such form, as one that traps nothing, has no value. Two sites of a cell that give the same values, as where they lead to one form, count once. The methods share their sites, so they can agree on a difference that is only the sites' scatter, and the margin is only about one standard error of a difference. From each method's conduction edge, 29 levels lay on average 0.57 eV higher in r²SCAN than in the RPA with G₀W₀'s edge, and 0.40 higher in HSE06 (19 and 14% of G₀W₀'s gap). DD-PBE0's and HISS's differed from the RPA's by 2 and 5% of it (root mean squares), though their gaps are 17% wider. In a larger sample r²SCAN's offset from the RPA was about 60% greater in Ga₂O₃ than in In-rich films, and HSE06's 35% (from seven and eight levels), so both probably understate a fall in levels with Ga. Shallow forms may ionise in a larger cell, and are commonest in films with little Ga. We found no measured thermodynamic level or formation energy of this defect in an amorphous film, so those and their trends with composition are unchecked. In crystalline ZnO, r²SCAN makes H on an O site a shallow donor, as is observed. Five of hydrogen's harmonic wavenumbers in crystalline ZnO and In₂O₃ were 5.3% from measured ones in r²SCAN (root mean square, with the stretches' anharmonicity taken out), which just misses our bar of 5%. This defect's two were 8% low and 5% high. HSE06's gap of amorphous InGaZnO₄ is 21% under measured ones, and DD-PBE0's and HISS's are 8 to 9% over."], "members": [{"member": "In:Ga:Zn = 3:1:1, cooled at 10 K/ps", "note": "Over 24 of 24 sites, with a standard error of about 0.07. It leaves out any site whose level is buried in the valence band in one of these methods, and so may be too shallow. At 19 of those 24 sites it rests on a form that is shallow in r²SCAN, with a filled level over the conduction edge or within 0.3 eV of it, and half or more of such forms ionised in a larger cell.", "r²SCAN": -0.07, "HSE06": -0.6, "DD-PBE0": -1.32, "HISS": -1.09, "HSE06, relaxed": -0.72}, {"member": "In:Ga:Zn = 3:2:1, cooled at 10 K/ps", "note": "Over 24 of 24 sites, with a standard error of about 0.07. It leaves out any site whose level is buried in the valence band in one of these methods, and so may be too shallow. At 12 of those 24 sites it rests on a form that is shallow in r²SCAN, with a filled level over the conduction edge or within 0.3 eV of it, and half or more of such forms ionised in a larger cell.", "r²SCAN": -0.31, "HSE06": -0.89, "DD-PBE0": -1.67, "HISS": -1.43, "HSE06, relaxed": -1.01}], "agreement": {"margin": 0.1, "all methods": {"on_each_member's_sign": {"agree": 1, "disagree": 0, "too_close_to_tell": 1}, "on_each_pair's_order": {"agree": 1, "disagree": 0}}, "HSE06 against r²SCAN": {"on_each_member's_sign": {"agree": 1, "disagree": 0, "too_close_to_tell": 1}, "on_each_pair's_order": {"agree": 1, "disagree": 0}, "mean_difference": -0.555, "mean_absolute_difference_as_percent_of_the_mean_size": 292.1, "mean_absolute_difference_in_changes_between_members_as_percent_of_their_mean_size": 20.8}, "DD-PBE0 against r²SCAN": {"on_each_member's_sign": {"agree": 1, "disagree": 0, "too_close_to_tell": 1}, "on_each_pair's_order": {"agree": 1, "disagree": 0}, "mean_difference": -1.3, "mean_absolute_difference_as_percent_of_the_mean_size": 686.8, "mean_absolute_difference_in_changes_between_members_as_percent_of_their_mean_size": 45.8}, "HISS against r²SCAN": {"on_each_member's_sign": {"agree": 1, "disagree": 0, "too_close_to_tell": 1}, "on_each_pair's_order": {"agree": 1, "disagree": 0}, "mean_difference": -1.07, "mean_absolute_difference_as_percent_of_the_mean_size": 563.2, "mean_absolute_difference_in_changes_between_members_as_percent_of_their_mean_size": 41.7}, "HSE06, relaxed against r²SCAN": {"on_each_member's_sign": {"agree": 1, "disagree": 0, "too_close_to_tell": 1}, "on_each_pair's_order": {"agree": 1, "disagree": 0}, "mean_difference": -0.675, "mean_absolute_difference_as_percent_of_the_mean_size": 355.3, "mean_absolute_difference_in_changes_between_members_as_percent_of_their_mean_size": 20.8}}}, {"quantity": "the mean over sites of the energy of filling the same site's vacancy from H₂, from charge 0 to +1, for each H and with electrons at the conduction edge, in eV", "methods_and_checks": ["Plane-wave PAW DFT, in periodic amorphous cells of about 72 metal atoms that a learned potential quenched and r²SCAN relaxed. r²SCAN found the structures, and the hybrids are single points there. DD-PBE0 has 1/ε∞ of exact exchange, and HISS is a double range-separated hybrid. \"HSE06, relaxed\" is no single point, but has each structure converged again in HSE06. At each charge DFT relaxed starting structures about the site, and for a full shell that stayed there a learned potential proposed more. The lowest form at the site was taken, which needn't be the lowest in the cell. Where hops were searched, it then settled, step by step, into any lower minimum that it reaches with its electrons kept, either over less than 0.2 eV or, if that minimum is no hop away, by a way no higher than its lowest hop. Values are for the settled form unless they say otherwise. Only forms with the H on metal were searched, and a hydroxyl beside trapped electrons may lie lower. Further electrons count as the defect's if a metal within 4.2 Å of the H has a good share of them, so their trap may be a new bond beside it. Some starts at −1 moved metals or an O by 1 to 3 Å to make room for one, and how fast such a form arises is unknown. The learned potential followed up only the first round of those starts, and only where that gave a new or lower form. A formation energy has the Fermi level at the conduction edge, counts O from ½O₂ and H from ½H₂ at rest, and has Kumagai and Oba's correction for a charge's images. A level (q/q′) is the Fermi level at which those charges tie. Levels are counted from the same method's conduction edge in the perfect cell, with its atoms at rest, so a negative one is in the gap and a positive one in the band. A site that has no such form, as one that traps nothing, has no value. Two sites of a cell that give the same values, as where they lead to one form, count once. The methods share their sites, so they can agree on a difference that is only the sites' scatter, and the margin is only about one standard error of a difference. From each method's conduction edge, 29 levels lay on average 0.57 eV higher in r²SCAN than in the RPA with G₀W₀'s edge, and 0.40 higher in HSE06 (19 and 14% of G₀W₀'s gap). DD-PBE0's and HISS's differed from the RPA's by 2 and 5% of it (root mean squares), though their gaps are 17% wider. In a larger sample r²SCAN's offset from the RPA was about 60% greater in Ga₂O₃ than in In-rich films, and HSE06's 35% (from seven and eight levels), so both probably understate a fall in levels with Ga. Shallow forms may ionise in a larger cell, and are commonest in films with little Ga. We found no measured thermodynamic level or formation energy of this defect in an amorphous film, so those and their trends with composition are unchecked. In crystalline ZnO, r²SCAN makes H on an O site a shallow donor, as is observed. Five of hydrogen's harmonic wavenumbers in crystalline ZnO and In₂O₃ were 5.3% from measured ones in r²SCAN (root mean square, with the stretches' anharmonicity taken out), which just misses our bar of 5%. This defect's two were 8% low and 5% high. HSE06's gap of amorphous InGaZnO₄ is 21% under measured ones, and DD-PBE0's and HISS's are 8 to 9% over."], "members": [{"member": "In:Ga:Zn = 3:1:1, cooled at 10 K/ps", "note": "Over 22 of 24 sites, with a standard error of about 0.09.", "r²SCAN": -0.84, "HSE06": -0.65, "DD-PBE0": -0.34, "HISS": -0.52, "HSE06, relaxed": -0.6}, {"member": "In:Ga:Zn = 3:2:1, cooled at 10 K/ps", "note": "Over 20 of 24 sites, with a standard error of about 0.08.", "r²SCAN": -0.72, "HSE06": -0.51, "DD-PBE0": -0.17, "HISS": -0.34, "HSE06, relaxed": -0.47}], "agreement": {"margin": 0.13, "all methods": {"on_each_member's_sign": {"agree": 2, "disagree": 0}, "on_each_pair's_order": {"agree": 0, "disagree": 0, "too_close_to_tell": 1}}, "HSE06 against r²SCAN": {"on_each_member's_sign": {"agree": 2, "disagree": 0}, "on_each_pair's_order": {"agree": 0, "disagree": 0, "too_close_to_tell": 1}, "mean_difference": 0.2, "mean_absolute_difference_as_percent_of_the_mean_size": 25.6, "mean_absolute_difference_in_changes_between_members_as_percent_of_their_mean_size": null}, "DD-PBE0 against r²SCAN": {"on_each_member's_sign": {"agree": 2, "disagree": 0}, "on_each_pair's_order": {"agree": 0, "disagree": 0, "too_close_to_tell": 1}, "mean_difference": 0.525, "mean_absolute_difference_as_percent_of_the_mean_size": 67.3, "mean_absolute_difference_in_changes_between_members_as_percent_of_their_mean_size": null}, "HISS against r²SCAN": {"on_each_member's_sign": {"agree": 2, "disagree": 0}, "on_each_pair's_order": {"agree": 0, "disagree": 0, "too_close_to_tell": 1}, "mean_difference": 0.35, "mean_absolute_difference_as_percent_of_the_mean_size": 44.9, "mean_absolute_difference_in_changes_between_members_as_percent_of_their_mean_size": null}, "HSE06, relaxed against r²SCAN": {"on_each_member's_sign": {"agree": 2, "disagree": 0}, "on_each_pair's_order": {"agree": 0, "disagree": 0, "too_close_to_tell": 1}, "mean_difference": 0.245, "mean_absolute_difference_as_percent_of_the_mean_size": 31.4, "mean_absolute_difference_in_changes_between_members_as_percent_of_their_mean_size": null}}}, {"quantity": "the mean over sites of the energy of filling the same site's vacancy from H₂, from charge +2 to +1, for each H and with electrons at the conduction edge, in eV", "methods_and_checks": ["Plane-wave PAW DFT, in periodic amorphous cells of about 72 metal atoms that a learned potential quenched and r²SCAN relaxed. r²SCAN found the structures, and the hybrids are single points there. DD-PBE0 has 1/ε∞ of exact exchange, and HISS is a double range-separated hybrid. \"HSE06, relaxed\" is no single point, but has each structure converged again in HSE06. At each charge DFT relaxed starting structures about the site, and for a full shell that stayed there a learned potential proposed more. The lowest form at the site was taken, which needn't be the lowest in the cell. Where hops were searched, it then settled, step by step, into any lower minimum that it reaches with its electrons kept, either over less than 0.2 eV or, if that minimum is no hop away, by a way no higher than its lowest hop. Values are for the settled form unless they say otherwise. Only forms with the H on metal were searched, and a hydroxyl beside trapped electrons may lie lower. Further electrons count as the defect's if a metal within 4.2 Å of the H has a good share of them, so their trap may be a new bond beside it. Some starts at −1 moved metals or an O by 1 to 3 Å to make room for one, and how fast such a form arises is unknown. The learned potential followed up only the first round of those starts, and only where that gave a new or lower form. A formation energy has the Fermi level at the conduction edge, counts O from ½O₂ and H from ½H₂ at rest, and has Kumagai and Oba's correction for a charge's images. A level (q/q′) is the Fermi level at which those charges tie. Levels are counted from the same method's conduction edge in the perfect cell, with its atoms at rest, so a negative one is in the gap and a positive one in the band. A site that has no such form, as one that traps nothing, has no value. Two sites of a cell that give the same values, as where they lead to one form, count once. The methods share their sites, so they can agree on a difference that is only the sites' scatter, and the margin is only about one standard error of a difference. From each method's conduction edge, 29 levels lay on average 0.57 eV higher in r²SCAN than in the RPA with G₀W₀'s edge, and 0.40 higher in HSE06 (19 and 14% of G₀W₀'s gap). DD-PBE0's and HISS's differed from the RPA's by 2 and 5% of it (root mean squares), though their gaps are 17% wider. In a larger sample r²SCAN's offset from the RPA was about 60% greater in Ga₂O₃ than in In-rich films, and HSE06's 35% (from seven and eight levels), so both probably understate a fall in levels with Ga. Shallow forms may ionise in a larger cell, and are commonest in films with little Ga. We found no measured thermodynamic level or formation energy of this defect in an amorphous film, so those and their trends with composition are unchecked. In crystalline ZnO, r²SCAN makes H on an O site a shallow donor, as is observed. Five of hydrogen's harmonic wavenumbers in crystalline ZnO and In₂O₃ were 5.3% from measured ones in r²SCAN (root mean square, with the stretches' anharmonicity taken out), which just misses our bar of 5%. This defect's two were 8% low and 5% high. HSE06's gap of amorphous InGaZnO₄ is 21% under measured ones, and DD-PBE0's and HISS's are 8 to 9% over."], "members": [{"member": "In:Ga:Zn = 3:1:1, cooled at 10 K/ps", "note": "Over 20 of 24 sites, with a standard error of about 0.10.", "r²SCAN": -0.01, "HSE06": -0.14, "DD-PBE0": -0.5, "HISS": -0.58, "HSE06, relaxed": -0.17}, {"member": "In:Ga:Zn = 3:2:1, cooled at 10 K/ps", "note": "Over 22 of 24 sites, with a standard error of about 0.09.", "r²SCAN": -0.11, "HSE06": -0.27, "DD-PBE0": -0.66, "HISS": -0.74, "HSE06, relaxed": -0.31}], "agreement": {"margin": 0.14, "all methods": {"on_each_member's_sign": {"agree": 0, "disagree": 0, "too_close_to_tell": 2}, "on_each_pair's_order": {"agree": 0, "disagree": 0, "too_close_to_tell": 1}}, "HSE06 against r²SCAN": {"on_each_member's_sign": {"agree": 0, "disagree": 0, "too_close_to_tell": 2}, "on_each_pair's_order": {"agree": 0, "disagree": 0, "too_close_to_tell": 1}, "mean_difference": -0.145, "mean_absolute_difference_as_percent_of_the_mean_size": null, "mean_absolute_difference_in_changes_between_members_as_percent_of_their_mean_size": null}, "DD-PBE0 against r²SCAN": {"on_each_member's_sign": {"agree": 0, "disagree": 0, "too_close_to_tell": 2}, "on_each_pair's_order": {"agree": 0, "disagree": 0, "too_close_to_tell": 1}, "mean_difference": -0.52, "mean_absolute_difference_as_percent_of_the_mean_size": null, "mean_absolute_difference_in_changes_between_members_as_percent_of_their_mean_size": null}, "HISS against r²SCAN": {"on_each_member's_sign": {"agree": 0, "disagree": 0, "too_close_to_tell": 2}, "on_each_pair's_order": {"agree": 0, "disagree": 0, "too_close_to_tell": 1}, "mean_difference": -0.6, "mean_absolute_difference_as_percent_of_the_mean_size": null, "mean_absolute_difference_in_changes_between_members_as_percent_of_their_mean_size": null}, "HSE06, relaxed against r²SCAN": {"on_each_member's_sign": {"agree": 0, "disagree": 0, "too_close_to_tell": 2}, "on_each_pair's_order": {"agree": 0, "disagree": 0, "too_close_to_tell": 1}, "mean_difference": -0.18, "mean_absolute_difference_as_percent_of_the_mean_size": null, "mean_absolute_difference_in_changes_between_members_as_percent_of_their_mean_size": null}}}, {"quantity": "the mean over sites of the barrier of the lowest hop found at charge +1 (from H on metal to a hydroxyl), in eV", "methods_and_checks": ["Plane-wave PAW DFT, in periodic amorphous cells of about 72 metal atoms that a learned potential quenched and r²SCAN relaxed. r²SCAN found the structures, and the hybrids are single points there. DD-PBE0 has 1/ε∞ of exact exchange, and HISS is a double range-separated hybrid. \"HSE06, relaxed\" is no single point, but has each structure converged again in HSE06. At each charge DFT relaxed starting structures about the site, and for a full shell that stayed there a learned potential proposed more. The lowest form at the site was taken, which needn't be the lowest in the cell. Where hops were searched, it then settled, step by step, into any lower minimum that it reaches with its electrons kept, either over less than 0.2 eV or, if that minimum is no hop away, by a way no higher than its lowest hop. Values are for the settled form unless they say otherwise. Only forms with the H on metal were searched, and a hydroxyl beside trapped electrons may lie lower. Further electrons count as the defect's if a metal within 4.2 Å of the H has a good share of them, so their trap may be a new bond beside it. Some starts at −1 moved metals or an O by 1 to 3 Å to make room for one, and how fast such a form arises is unknown. The learned potential followed up only the first round of those starts, and only where that gave a new or lower form. A hop moves an O or H by over 1.5 Å to another site, or changes what an H is bonded to. It keeps any trapped electrons at every minimum and saddle on its way, and in r²SCAN has a barrier back of at least 0.15 eV. Its barrier is r²SCAN's highest saddle over the start, with no zero-point energy or correction for images. Where it has several, those within 0.1 eV of that one were tested too, and some lower ones, as where its prefactor is large. Its rate adds the waiting time over any of them that lengthens the wait by a quarter or more in some method. An untested one may still be the slowest. A rate is along that one way, and counts no time in any minimum but the start. A hop's end may fall further. A single hop may be undone, so these aren't the activation energies of diffusion. A hop is a site's lowest of its sort in r²SCAN, even where the defect would sooner ionise. A site has no value where none of that sort was converged, and may have none where its search suggests a lower one, so those that have one needn't be typical. Nor has it one in a method in which the hop is shallow, with a filled level at its start or a counted saddle over the conduction edge or within 0.3 eV of it. Two sites of a cell that give the same values, as where they lead to one form, count once. The methods share their sites, so they can agree on a difference that is only the sites' scatter, and the margin is only about one standard error of a difference. Against the RPA at the same structures, 36 barriers of defects with H were on average 12% lower in r²SCAN, and 7 to 8% in HSE06 and DD-PBE0, while HISS's scattered by 12%. For 24 of bare vacancies, the root mean square difference was 5% in HSE06 and DD-PBE0, 10% in r²SCAN and 14% in HISS. Converged again in cells eight times as large, in r²SCAN at the lower cutoff, 61 barriers moved by 0.10 eV (root mean square; 12% of their mean), and most where the defect rearranges the film widely. Nine more had saddles whose filled level lay over r²SCAN's conduction edge or within 0.3 eV of it, and at least four of those ionised. Even with their electrons kept at the defect, the nine fell by 25% on average (17% in HSE06 at those structures), and two by over 75%. We found no measured barrier or rate that is known to be this defect's, so these values are unchecked. Models of films' anneals and transistors' drift that were built on like calculations have missed their tests against measurements."], "members": [{"member": "In:Ga:Zn = 3:1:1, cooled at 10 K/ps", "note": "Over 20 of 24 sites, with a standard error of about 0.09. In r²SCAN the defect would probably ionise first at 1 of them.", "r²SCAN": 1.08, "HSE06": 1.14, "DD-PBE0": 1.17, "HISS": 1.39, "HSE06, relaxed": 1.14}, {"member": "In:Ga:Zn = 3:2:1, cooled at 10 K/ps", "note": "Over 20 of 24 sites, with a standard error of about 0.07. In r²SCAN the defect would probably ionise first at 4 of them.", "r²SCAN": 1.16, "HSE06": 1.2, "DD-PBE0": 1.22, "HISS": 1.4, "HSE06, relaxed": 1.2}], "agreement": {"margin": 0.12, "all methods": {"on_each_member's_sign": {"agree": 2, "disagree": 0}, "on_each_pair's_order": {"agree": 0, "disagree": 0, "too_close_to_tell": 1}}, "HSE06 against r²SCAN": {"on_each_member's_sign": {"agree": 2, "disagree": 0}, "on_each_pair's_order": {"agree": 0, "disagree": 0, "too_close_to_tell": 1}, "mean_difference": 0.05, "mean_absolute_difference_as_percent_of_the_mean_size": 4.5, "mean_absolute_difference_in_changes_between_members_as_percent_of_their_mean_size": null}, "DD-PBE0 against r²SCAN": {"on_each_member's_sign": {"agree": 2, "disagree": 0}, "on_each_pair's_order": {"agree": 0, "disagree": 0, "too_close_to_tell": 1}, "mean_difference": 0.075, "mean_absolute_difference_as_percent_of_the_mean_size": 6.7, "mean_absolute_difference_in_changes_between_members_as_percent_of_their_mean_size": null}, "HISS against r²SCAN": {"on_each_member's_sign": {"agree": 2, "disagree": 0}, "on_each_pair's_order": {"agree": 0, "disagree": 0, "too_close_to_tell": 1}, "mean_difference": 0.275, "mean_absolute_difference_as_percent_of_the_mean_size": 24.6, "mean_absolute_difference_in_changes_between_members_as_percent_of_their_mean_size": null}, "HSE06, relaxed against r²SCAN": {"on_each_member's_sign": {"agree": 2, "disagree": 0}, "on_each_pair's_order": {"agree": 0, "disagree": 0, "too_close_to_tell": 1}, "mean_difference": 0.05, "mean_absolute_difference_as_percent_of_the_mean_size": 4.5, "mean_absolute_difference_in_changes_between_members_as_percent_of_their_mean_size": null}}}, {"quantity": "the mean over sites of log10 of the rate per second of the lowest hop found at charge +1 (from H on metal to a hydroxyl), at 400 °C", "methods_and_checks": ["Plane-wave PAW DFT, in periodic amorphous cells of about 72 metal atoms that a learned potential quenched and r²SCAN relaxed. r²SCAN found the structures, and the hybrids are single points there. DD-PBE0 has 1/ε∞ of exact exchange, and HISS is a double range-separated hybrid. \"HSE06, relaxed\" is no single point, but has each structure converged again in HSE06. At each charge DFT relaxed starting structures about the site, and for a full shell that stayed there a learned potential proposed more. The lowest form at the site was taken, which needn't be the lowest in the cell. Where hops were searched, it then settled, step by step, into any lower minimum that it reaches with its electrons kept, either over less than 0.2 eV or, if that minimum is no hop away, by a way no higher than its lowest hop. Values are for the settled form unless they say otherwise. Only forms with the H on metal were searched, and a hydroxyl beside trapped electrons may lie lower. Further electrons count as the defect's if a metal within 4.2 Å of the H has a good share of them, so their trap may be a new bond beside it. Some starts at −1 moved metals or an O by 1 to 3 Å to make room for one, and how fast such a form arises is unknown. The learned potential followed up only the first round of those starts, and only where that gave a new or lower form. A hop moves an O or H by over 1.5 Å to another site, or changes what an H is bonded to. It keeps any trapped electrons at every minimum and saddle on its way, and in r²SCAN has a barrier back of at least 0.15 eV. Its barrier is r²SCAN's highest saddle over the start, with no zero-point energy or correction for images. Where it has several, those within 0.1 eV of that one were tested too, and some lower ones, as where its prefactor is large. Its rate adds the waiting time over any of them that lengthens the wait by a quarter or more in some method. An untested one may still be the slowest. A rate is along that one way, and counts no time in any minimum but the start. A hop's end may fall further. A single hop may be undone, so these aren't the activation energies of diffusion. A hop is a site's lowest of its sort in r²SCAN, even where the defect would sooner ionise. A site has no value where none of that sort was converged, and may have none where its search suggests a lower one, so those that have one needn't be typical. Nor has it one in a method in which the hop is shallow, with a filled level at its start or a counted saddle over the conduction edge or within 0.3 eV of it. Rates are from harmonic transition-state theory with quantum modes and no thermal expansion, times Skodje and Truhlar's tunnelling factor for a parabolic barrier. A prefactor is one saddle's rate divided by exp(−barrier/kT), so it includes the zero-point energy, which the barrier leaves out. Every method's rate has r²SCAN's prefactor, in which any other mode within 15 cm⁻¹ of zero counts as 15. Two sites of a cell that give the same values, as where they lead to one form, count once. The methods share their sites, so they can agree on a difference that is only the sites' scatter, and the margin is only about one standard error of a difference. Against the RPA at the same structures, 36 barriers of defects with H were on average 12% lower in r²SCAN, and 7 to 8% in HSE06 and DD-PBE0, while HISS's scattered by 12%. For 24 of bare vacancies, the root mean square difference was 5% in HSE06 and DD-PBE0, 10% in r²SCAN and 14% in HISS. Converged again in cells eight times as large, in r²SCAN at the lower cutoff, 61 barriers moved by 0.10 eV (root mean square; 12% of their mean), and most where the defect rearranges the film widely. Nine more had saddles whose filled level lay over r²SCAN's conduction edge or within 0.3 eV of it, and at least four of those ionised. Even with their electrons kept at the defect, the nine fell by 25% on average (17% in HSE06 at those structures), and two by over 75%. We found no measured barrier or rate that is known to be this defect's, so these values are unchecked. Models of films' anneals and transistors' drift that were built on like calculations have missed their tests against measurements."], "members": [{"member": "In:Ga:Zn = 3:1:1, cooled at 10 K/ps", "note": "Over 20 of 24 sites, with a standard error of about 0.61. In r²SCAN the defect would probably ionise first at 1 of them.", "r²SCAN": 6.0, "HSE06": 5.5, "DD-PBE0": 5.3, "HISS": 3.6, "HSE06, relaxed": 5.5}, {"member": "In:Ga:Zn = 3:2:1, cooled at 10 K/ps", "note": "Over 20 of 24 sites, with a standard error of about 0.46. In r²SCAN the defect would probably ionise first at 4 of them.", "r²SCAN": 5.2, "HSE06": 4.9, "DD-PBE0": 4.7, "HISS": 3.4, "HSE06, relaxed": 4.9}], "agreement": {"margin": 0.87, "all methods": {"on_each_member's_sign": {"agree": 2, "disagree": 0}, "on_each_pair's_order": {"agree": 0, "disagree": 0, "too_close_to_tell": 1}}, "HSE06 against r²SCAN": {"on_each_member's_sign": {"agree": 2, "disagree": 0}, "on_each_pair's_order": {"agree": 0, "disagree": 0, "too_close_to_tell": 1}, "mean_difference": -0.4, "mean_absolute_difference_as_percent_of_the_mean_size": 7.1, "mean_absolute_difference_in_changes_between_members_as_percent_of_their_mean_size": null}, "DD-PBE0 against r²SCAN": {"on_each_member's_sign": {"agree": 2, "disagree": 0}, "on_each_pair's_order": {"agree": 0, "disagree": 0, "too_close_to_tell": 1}, "mean_difference": -0.6, "mean_absolute_difference_as_percent_of_the_mean_size": 10.7, "mean_absolute_difference_in_changes_between_members_as_percent_of_their_mean_size": null}, "HISS against r²SCAN": {"on_each_member's_sign": {"agree": 2, "disagree": 0}, "on_each_pair's_order": {"agree": 0, "disagree": 0, "too_close_to_tell": 1}, "mean_difference": -2.1, "mean_absolute_difference_as_percent_of_the_mean_size": 37.5, "mean_absolute_difference_in_changes_between_members_as_percent_of_their_mean_size": null}, "HSE06, relaxed against r²SCAN": {"on_each_member's_sign": {"agree": 2, "disagree": 0}, "on_each_pair's_order": {"agree": 0, "disagree": 0, "too_close_to_tell": 1}, "mean_difference": -0.4, "mean_absolute_difference_as_percent_of_the_mean_size": 7.1, "mean_absolute_difference_in_changes_between_members_as_percent_of_their_mean_size": null}}}, {"quantity": "the mean over sites of the barrier of the lowest hop found at charge +1 (H moves among the metals), in eV", "methods_and_checks": ["Plane-wave PAW DFT, in periodic amorphous cells of about 72 metal atoms that a learned potential quenched and r²SCAN relaxed. r²SCAN found the structures, and the hybrids are single points there. DD-PBE0 has 1/ε∞ of exact exchange, and HISS is a double range-separated hybrid. \"HSE06, relaxed\" is no single point, but has each structure converged again in HSE06. At each charge DFT relaxed starting structures about the site, and for a full shell that stayed there a learned potential proposed more. The lowest form at the site was taken, which needn't be the lowest in the cell. Where hops were searched, it then settled, step by step, into any lower minimum that it reaches with its electrons kept, either over less than 0.2 eV or, if that minimum is no hop away, by a way no higher than its lowest hop. Values are for the settled form unless they say otherwise. Only forms with the H on metal were searched, and a hydroxyl beside trapped electrons may lie lower. Further electrons count as the defect's if a metal within 4.2 Å of the H has a good share of them, so their trap may be a new bond beside it. Some starts at −1 moved metals or an O by 1 to 3 Å to make room for one, and how fast such a form arises is unknown. The learned potential followed up only the first round of those starts, and only where that gave a new or lower form. A hop moves an O or H by over 1.5 Å to another site, or changes what an H is bonded to. It keeps any trapped electrons at every minimum and saddle on its way, and in r²SCAN has a barrier back of at least 0.15 eV. Its barrier is r²SCAN's highest saddle over the start, with no zero-point energy or correction for images. Where it has several, those within 0.1 eV of that one were tested too, and some lower ones, as where its prefactor is large. Its rate adds the waiting time over any of them that lengthens the wait by a quarter or more in some method. An untested one may still be the slowest. A rate is along that one way, and counts no time in any minimum but the start. A hop's end may fall further. A single hop may be undone, so these aren't the activation energies of diffusion. A hop is a site's lowest of its sort in r²SCAN, even where the defect would sooner ionise. A site has no value where none of that sort was converged, and may have none where its search suggests a lower one, so those that have one needn't be typical. Nor has it one in a method in which the hop is shallow, with a filled level at its start or a counted saddle over the conduction edge or within 0.3 eV of it. Two sites of a cell that give the same values, as where they lead to one form, count once. The methods share their sites, so they can agree on a difference that is only the sites' scatter, and the margin is only about one standard error of a difference. Against the RPA at the same structures, 36 barriers of defects with H were on average 12% lower in r²SCAN, and 7 to 8% in HSE06 and DD-PBE0, while HISS's scattered by 12%. For 24 of bare vacancies, the root mean square difference was 5% in HSE06 and DD-PBE0, 10% in r²SCAN and 14% in HISS. Converged again in cells eight times as large, in r²SCAN at the lower cutoff, 61 barriers moved by 0.10 eV (root mean square; 12% of their mean), and most where the defect rearranges the film widely. Nine more had saddles whose filled level lay over r²SCAN's conduction edge or within 0.3 eV of it, and at least four of those ionised. Even with their electrons kept at the defect, the nine fell by 25% on average (17% in HSE06 at those structures), and two by over 75%. We found no measured barrier or rate that is known to be this defect's, so these values are unchecked. Models of films' anneals and transistors' drift that were built on like calculations have missed their tests against measurements."], "members": [{"member": "In:Ga:Zn = 3:1:1, cooled at 10 K/ps", "note": "Over 20 of 24 sites, with a standard error of about 0.15. In r²SCAN the defect would probably ionise first at 2 of them.", "r²SCAN": 1.37, "HSE06": 1.39, "DD-PBE0": 1.4, "HISS": 1.47, "HSE06, relaxed": 1.39}, {"member": "In:Ga:Zn = 3:2:1, cooled at 10 K/ps", "note": "Over 19 of 24 sites, with a standard error of about 0.16. In r²SCAN the defect would probably ionise first at 4 of them.", "r²SCAN": 1.56, "HSE06": 1.54, "DD-PBE0": 1.54, "HISS": 1.59, "HSE06, relaxed": 1.54}], "agreement": {"margin": 0.22, "all methods": {"on_each_member's_sign": {"agree": 2, "disagree": 0}, "on_each_pair's_order": {"agree": 0, "disagree": 0, "too_close_to_tell": 1}}, "HSE06 against r²SCAN": {"on_each_member's_sign": {"agree": 2, "disagree": 0}, "on_each_pair's_order": {"agree": 0, "disagree": 0, "too_close_to_tell": 1}, "mean_difference": 0.0, "mean_absolute_difference_as_percent_of_the_mean_size": 1.4, "mean_absolute_difference_in_changes_between_members_as_percent_of_their_mean_size": null}, "DD-PBE0 against r²SCAN": {"on_each_member's_sign": {"agree": 2, "disagree": 0}, "on_each_pair's_order": {"agree": 0, "disagree": 0, "too_close_to_tell": 1}, "mean_difference": 0.005, "mean_absolute_difference_as_percent_of_the_mean_size": 1.7, "mean_absolute_difference_in_changes_between_members_as_percent_of_their_mean_size": null}, "HISS against r²SCAN": {"on_each_member's_sign": {"agree": 2, "disagree": 0}, "on_each_pair's_order": {"agree": 0, "disagree": 0, "too_close_to_tell": 1}, "mean_difference": 0.065, "mean_absolute_difference_as_percent_of_the_mean_size": 4.4, "mean_absolute_difference_in_changes_between_members_as_percent_of_their_mean_size": null}, "HSE06, relaxed against r²SCAN": {"on_each_member's_sign": {"agree": 2, "disagree": 0}, "on_each_pair's_order": {"agree": 0, "disagree": 0, "too_close_to_tell": 1}, "mean_difference": 0.0, "mean_absolute_difference_as_percent_of_the_mean_size": 1.4, "mean_absolute_difference_in_changes_between_members_as_percent_of_their_mean_size": null}}}, {"quantity": "the mean over sites of log10 of the rate per second of the lowest hop found at charge +1 (H moves among the metals), at 400 °C", "methods_and_checks": ["Plane-wave PAW DFT, in periodic amorphous cells of about 72 metal atoms that a learned potential quenched and r²SCAN relaxed. r²SCAN found the structures, and the hybrids are single points there. DD-PBE0 has 1/ε∞ of exact exchange, and HISS is a double range-separated hybrid. \"HSE06, relaxed\" is no single point, but has each structure converged again in HSE06. At each charge DFT relaxed starting structures about the site, and for a full shell that stayed there a learned potential proposed more. The lowest form at the site was taken, which needn't be the lowest in the cell. Where hops were searched, it then settled, step by step, into any lower minimum that it reaches with its electrons kept, either over less than 0.2 eV or, if that minimum is no hop away, by a way no higher than its lowest hop. Values are for the settled form unless they say otherwise. Only forms with the H on metal were searched, and a hydroxyl beside trapped electrons may lie lower. Further electrons count as the defect's if a metal within 4.2 Å of the H has a good share of them, so their trap may be a new bond beside it. Some starts at −1 moved metals or an O by 1 to 3 Å to make room for one, and how fast such a form arises is unknown. The learned potential followed up only the first round of those starts, and only where that gave a new or lower form. A hop moves an O or H by over 1.5 Å to another site, or changes what an H is bonded to. It keeps any trapped electrons at every minimum and saddle on its way, and in r²SCAN has a barrier back of at least 0.15 eV. Its barrier is r²SCAN's highest saddle over the start, with no zero-point energy or correction for images. Where it has several, those within 0.1 eV of that one were tested too, and some lower ones, as where its prefactor is large. Its rate adds the waiting time over any of them that lengthens the wait by a quarter or more in some method. An untested one may still be the slowest. A rate is along that one way, and counts no time in any minimum but the start. A hop's end may fall further. A single hop may be undone, so these aren't the activation energies of diffusion. A hop is a site's lowest of its sort in r²SCAN, even where the defect would sooner ionise. A site has no value where none of that sort was converged, and may have none where its search suggests a lower one, so those that have one needn't be typical. Nor has it one in a method in which the hop is shallow, with a filled level at its start or a counted saddle over the conduction edge or within 0.3 eV of it. Rates are from harmonic transition-state theory with quantum modes and no thermal expansion, times Skodje and Truhlar's tunnelling factor for a parabolic barrier. A prefactor is one saddle's rate divided by exp(−barrier/kT), so it includes the zero-point energy, which the barrier leaves out. Every method's rate has r²SCAN's prefactor, in which any other mode within 15 cm⁻¹ of zero counts as 15. Two sites of a cell that give the same values, as where they lead to one form, count once. The methods share their sites, so they can agree on a difference that is only the sites' scatter, and the margin is only about one standard error of a difference. Against the RPA at the same structures, 36 barriers of defects with H were on average 12% lower in r²SCAN, and 7 to 8% in HSE06 and DD-PBE0, while HISS's scattered by 12%. For 24 of bare vacancies, the root mean square difference was 5% in HSE06 and DD-PBE0, 10% in r²SCAN and 14% in HISS. Converged again in cells eight times as large, in r²SCAN at the lower cutoff, 61 barriers moved by 0.10 eV (root mean square; 12% of their mean), and most where the defect rearranges the film widely. Nine more had saddles whose filled level lay over r²SCAN's conduction edge or within 0.3 eV of it, and at least four of those ionised. Even with their electrons kept at the defect, the nine fell by 25% on average (17% in HSE06 at those structures), and two by over 75%. We found no measured barrier or rate that is known to be this defect's, so these values are unchecked. Models of films' anneals and transistors' drift that were built on like calculations have missed their tests against measurements."], "members": [{"member": "In:Ga:Zn = 3:1:1, cooled at 10 K/ps", "note": "Over 20 of 24 sites, with a standard error of about 1.07. In r²SCAN the defect would probably ionise first at 2 of them.", "r²SCAN": 3.0, "HSE06": 2.9, "DD-PBE0": 2.8, "HISS": 2.2, "HSE06, relaxed": 2.9}, {"member": "In:Ga:Zn = 3:2:1, cooled at 10 K/ps", "note": "Over 19 of 24 sites, with a standard error of about 1.04. In r²SCAN the defect would probably ionise first at 4 of them. At 1 of the 24 sites the hop is too fast for the theory in some method, and the mean takes its formula's rate all the same, up to kT/h.", "r²SCAN": 1.6, "HSE06": 1.7, "DD-PBE0": 1.7, "HISS": 1.4, "HSE06, relaxed": 1.7}], "agreement": {"margin": 1.51, "all methods": {"on_each_member's_sign": {"agree": 1, "disagree": 0, "too_close_to_tell": 1}, "on_each_pair's_order": {"agree": 0, "disagree": 0, "too_close_to_tell": 1}}, "HSE06 against r²SCAN": {"on_each_member's_sign": {"agree": 2, "disagree": 0}, "on_each_pair's_order": {"agree": 0, "disagree": 0, "too_close_to_tell": 1}, "mean_difference": 0.0, "mean_absolute_difference_as_percent_of_the_mean_size": 4.3, "mean_absolute_difference_in_changes_between_members_as_percent_of_their_mean_size": null}, "DD-PBE0 against r²SCAN": {"on_each_member's_sign": {"agree": 2, "disagree": 0}, "on_each_pair's_order": {"agree": 0, "disagree": 0, "too_close_to_tell": 1}, "mean_difference": -0.05, "mean_absolute_difference_as_percent_of_the_mean_size": 6.5, "mean_absolute_difference_in_changes_between_members_as_percent_of_their_mean_size": null}, "HISS against r²SCAN": {"on_each_member's_sign": {"agree": 1, "disagree": 0, "too_close_to_tell": 1}, "on_each_pair's_order": {"agree": 0, "disagree": 0, "too_close_to_tell": 1}, "mean_difference": -0.5, "mean_absolute_difference_as_percent_of_the_mean_size": 21.7, "mean_absolute_difference_in_changes_between_members_as_percent_of_their_mean_size": null}, "HSE06, relaxed against r²SCAN": {"on_each_member's_sign": {"agree": 2, "disagree": 0}, "on_each_pair's_order": {"agree": 0, "disagree": 0, "too_close_to_tell": 1}, "mean_difference": 0.0, "mean_absolute_difference_as_percent_of_the_mean_size": 4.3, "mean_absolute_difference_in_changes_between_members_as_percent_of_their_mean_size": null}}}]}